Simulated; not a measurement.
{"formula": "La2NiRuO6", "space_group": "P2_1/c", "property": "dielectric response", "method": {"name": "PBEsol+U (U = 6.2 eV on Ni and 3.5 eV on Ru) perturbation theory, at 0 K, in its magnetic order", "program": "dft", "known_error": "In our tests of PBEsol on magnetic insulators, nearly all with a U, the electronic permittivity was typically 17% above the measured one (17 crystals, whose mean errors ran from 5 to 40%), and the static one typically 15% off, mostly too high, and at worst by about 43% (19, many measured at room temperature), but no tested crystal had a moment on a 4d or 5d metal."}, "notes": ["The indices and the reflectance, at normal incidence, hold well below the gap and above the vibrations, and the polarisability is by Clausius and Mossotti's relation. A single permittivity is a mean over directions, and the single index and the reflectance follow from the mean electronic permittivity. The principal indices are listed lowest first, and the birefringence is their spread.", "Tensors have x along a and y in the plane of a and b, and a Born tensor is that of the atom at its site's listed position, with a row for each direction of the field. An element's sites are numbered in the structure's order.", "The listed frequencies are harmonic, at Γ and transverse, with each degenerate set given once. Stability away from Γ wasn't calculated.", "The remaining notes are on the crystal's structure and ground state.", "r²SCAN+U can choose the wrong magnetic order, or give one to a crystal that really has none."], "caution": "Some of these results are doubtful; see the notes after them.", "structure": {"cell": {"a": 5.594, "b": 5.587, "c": 9.653, "beta": 125.23}, "sites": [["La", "4e", 0.2595, 0.0514, 0.7511], ["Ni", "2a", 0, 0, 0], ["Ru", "2d", 0.5, 0, 0.5], ["O", "4e", 0.1688, 0.0083, 0.2534], ["O", "4e", 0.2498, 0.6993, 0.0412], ["O", "4e", 0.3441, 0.2113, 0.0482]], "relaxed_in": "r²SCAN+U (U = 2.4 eV on Ni)", "starting_structure": "a measured one from the Crystallography Open Database"}, "values": {"static_permittivity": 21.5, "electronic_permittivity": 6.47, "ionic_permittivity": 15.1, "refractive_index": 2.54, "principal_refractive_indices": [2.516, 2.555, 2.561], "birefringence": 0.044, "reflectance_below_the_gap": 0.19, "electronic_polarisability_Å3_per_formula_unit": 18.8, "static_permittivity_tensor": [[21.3, 0, 0], [0, 21.7, 0], [0, 0, 21.6]], "electronic_permittivity_tensor": [[6.47, 0, -0.09], [0, 6.56, 0], [-0.09, 0, 6.38]], "born_charges_e": [{"site": "La", "mean": 4.38, "tensor": [[4.5, -0.34, -0.22], [-0.22, 4.38, 0.09], [0.15, 0.35, 4.24]]}, {"site": "Ni", "mean": 2.54, "tensor": [[2.49, -0.27, 0.38], [0.2, 2.6, 0.09], [-0.29, 0.11, 2.52]]}, {"site": "Ru", "mean": 4.13, "tensor": [[4.43, -0.03, -0.1], [0.01, 3.78, 0.18], [-0.09, 0.27, 4.19]]}, {"site": "O1", "mean": -2.58, "tensor": [[-2.45, -0.25, -0.42], [-0.26, -1.89, 0.19], [-0.46, 0.17, -3.39]]}, {"site": "O2", "mean": -2.55, "tensor": [[-3.03, 0.63, 0.21], [0.71, -2.46, -0.1], [0.26, -0.01, -2.17]]}, {"site": "O3", "mean": -2.58, "tensor": [[-2.48, -0.6, 0.29], [-0.57, -3.22, 0.54], [0.24, 0.42, -2.04]]}], "infrared_active_frequencies_cm-1": [83, 116, 124, 148, 151, 154, 158, 158, 182, 225, 234, 241, 243, 246, 253, 282, 293, 299, 303, 323, 325, 367, 381, 390, 400, 435, 448, 517, 520, 537, 540, 545, 566], "permittivity_that_each_adds": [0.01, 0.52, 0.05, 2.27, 0.12, 0.91, 1.34, 1.32, 0.07, 0.2, 0.67, 0.34, 0.74, 0.1, 0.81, 0.04, 0.06, 0.15, 0.12, 0.2, 1.03, 0.0, 0.86, 1.29, 0.03, 0.01, 0.1, 0.01, 0.6, 0.04, 0.46, 0.56, 0.02], "other_optical_frequencies_cm-1": [88, 92, 128, 130, 134, 149, 188, 194, 206, 213, 265, 302, 312, 322, 331, 376, 387, 412, 423, 432, 467, 586, 646, 669], "highest_polar_longitudinal_frequency_cm-1": 653}, "ground_state": {"method": "r²SCAN+U", "program": "dft", "energy_above_hull_meV_per_atom": 0, "magnetic_order": "ferrimagnetic"}, "notes_on_the_results": {"notes": ["In r²SCAN+U the gap is under 0.3 eV, so the crystal was relaxed again in PBEsol+U, with a U of 6.2 eV on Ni and 3.5 eV on Ru. These results are for that crystal, and the structure that is given is the one from which it began. The new cell is 1.2% smaller, and its gap on the k-mesh is 0.97 eV.", "The least direct gap is only 1.12 eV in PBEsol+U, whose gaps are usually too narrow, so the electronic permittivity and the figures that follow from it may be too large. In our tests r²SCAN's ε∞ was 7% above measurement in GaAs, but 29% in Cu₂O, whose band edge has d states.", "Of the 15.1 that the ions add to the mean permittivity, 2.27 comes from the vibration at 148 cm⁻¹ (kinetic energy 36% La, 28% Ru and 26% O), 1.34 from that at 158 cm⁻¹ (43% La, 24% Ni, 23% Ru and 10% O) and 1.32 from that at 158 cm⁻¹ (33% La, 27% Ni, 23% Ru and 17% O). The lowest vibration that adds 0.1 or more is at 116 cm⁻¹ (72% La and 17% Ru), and adds 0.52. The polar vibrations' mean frequency, weighted by what each adds and taken over inverse squares, is 198 cm⁻¹.", "The lowest optical vibration's kinetic energy is 86% La, and the highest one's 100% O.", "With so narrow a gap the electronic permittivity can be far off.", "The structure's symmetry forbids piezoelectricity.", "The remaining notes are on the crystal's structure and ground state.", "Against the structure on which the magnetic orders were first compared, the lowest one's relaxation shifts atoms by up to 0.05 Å.", "The crystal has moments on Ru, which has no U, and in our tests on such compounds so narrow a gap in r²SCAN+U was typically a seventh of HSE06's.", "The ground state leaves out spin–orbit coupling, which is strong on Ru, and can change or remove the moments, and with them the order and any gap."]}, "run_times": {"this_property": ["PBEsol+U single point, 4 runs (20 atoms, spin-polarised): from 13 s (24 k-points, light settings) to 20 s (36 k-points) on 4 vCPUs (AMD EPYC), summing to 67 s.", "PBEsol+U single point, 2 runs (20 atoms, spin-polarised): 20 s (150 k-points) and 33 s (192 k-points) on 16 vCPUs (AMD EPYC).", "PBEsol+U search for the lowest filling of the orbitals, 2 runs (20 atoms, 12 k-points, spin-polarised, light settings): 13 s to 2.3 min each on 4 vCPUs (AMD EPYC).", "PBEsol+U relaxation, 2 runs (20 atoms, spin-polarised): 15 s (72 k-points, 2 steps) and 21 s (36 k-points, 7 steps) on 16 vCPUs (AMD EPYC).", "PBEsol+U single point with band energies, 3 runs (20 atoms, 150 k-points, spin-polarised): from 18 s (bands at 20 k-points) to 63 s (bands at 165 k-points) on 16 vCPUs (AMD EPYC), summing to 99 s.", "PBEsol+U DFPT Γ-point phonons, permittivity and Born charges with their ground state (20 atoms, 96 k-points, 384-point k-mesh for the field's response in a reduced basis, spin-polarised): 47 min on 16 vCPUs (AMD EPYC).", "Together these used 14 vCPU-hours."]}}